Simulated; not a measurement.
{"fragment": "CH3C(CH2)OH", "formula": "C3H6O", "face": "Ir(211)", "about": "Part of a network of reactions for the thermal atomic layer deposition of Ir on itself. The slab was cut from the crystal at rev-vdW-DF2's lattice (a = 3.859 Å), and is 8.5 Å thick, with its lowest 50% of atoms held. It has (111) terraces three atoms wide, between (100) steps. In rev-vdW-DF2's tests of this slab with Cl, CO and an adatom, a finer k-mesh than the energies' moved an energy of adsorption by up to 0.008 eV (0.4%), a wider cell (where the site was the same) by 0.009 eV (0.5%), and more held layers by 0.02 eV (1.2%), where the percentages are of those energies' mean size.", "method": "Plane-wave PAW DFT. rev-vdW-DF2 made the structures and vibrations, from starts that learned potentials proposed, and r²SCAN+rVV10, optB88-vdW and RPBE are single points on those structures. optB88-vdW is close kin to rev-vdW-DF2, so their agreement shows little, and RPBE has no dispersion, so it binds large fragments too weakly. A star marks what is adsorbed. Each fragment is alone in its cell on a clean face, where a film that grows is crowded and rough. Energies are electronic, with no zero-point energy unless they say so. The slab is Ir72, with its lowest 36 atoms held, in a cell of 1.09 nm² by 25 Å, with a dipole correction. Its k-mesh is 2×2 shifted for structures and 3×3 shifted for energies, which are extrapolated from a Gaussian smearing of 0.2 eV. Each energy had a search for lower electronic states. rev-vdW-DF2's also tested for a magnet, and the other methods have spin only where it found one. Free molecules and solids were relaxed in rev-vdW-DF2 too, in cells and meshes of their own, and each method has one cutoff for them and the slab. Atoms count as bonded within 1.22 times the sum of their covalent radii plus 0.1 Å, and hollows of different stacking aren't told apart. Wavenumbers are with the slab held still, so by the reduced mass the stretch of a bond to one of its atoms is too low, by up to about half where that atom is much the lighter.", "search": "The learned potential PET-MAD relaxed 112 starts, which were made by docking it at random sites. It then tried 64 changes to the lowest. Another learned potential relaxed 144 more starts. DFT relaxed 5 of the proposed structures.", "known_errors": ["Against 9 binding energies of H, O and small molecules on Ru, Rh and Ir, derived from measurements, the mean absolute error was 0.33 eV (29% of the mean size) in rev-vdW-DF2, 0.49 (43%) in r²SCAN+rVV10, 0.33 (29%) in optB88-vdW and 0.29 (25%) in RPBE. In rev-vdW-DF2, all of them were too strong. RPBE's error is mostly that of NH₃ and two alkanes, which it binds too weakly or not at all. In rev-vdW-DF2, 7 differences between them of over 0.2 eV (0.61 on average) were 25% off, and 100% had the right sign. So rev-vdW-DF2 missed our pass mark (0.2 eV and 25%, with differences under 50% off and 85% right in sign). Trends between faces are barely tested. No measured case had a halogen, a precursor or a large ligand, or was on Mo or a compound.", "A random 75 early fragments were searched again, about three times as hard and from another seed. In rev-vdW-DF2 that found a state over 0.1 eV lower (3% of a mean formation energy) in 6 of them, by at most 0.8 eV. The larger ones among them had had about 50 to 65 starts on PET-MAD, where later ones have 112."], "adsorption_energy_eV": {"reaction": "CH3C(CH2)OH(g) → CH3C(CH2)OH*", "rev-vdW-DF2": -2.11, "r²SCAN+rVV10": -2.47, "optB88-vdW": -2.07, "RPBE": -1.01, "range": "1.46 eV, 76% of their mean size (0.40 eV without RPBE)", "signs": "agree"}, "formation_energy_eV": {"reaction": "3 CH4(g) + H2O(g) → CH3C(CH2)OH* + 4 H2(g)", "rev-vdW-DF2": 1.23, "r²SCAN+rVV10": 1.25, "optB88-vdW": 1.24, "RPBE": 2.71, "range": "1.48 eV, 92% of their mean size (0.02 eV without RPBE)", "signs": "agree"}, "desorption": {"about": "Whole, by detailed balance with an ideal gas, assuming that every collision sticks with no barrier, on 15 sites a nm². It may react sooner. The adsorbate's atoms vibrate harmonically on a rigid slab, with imaginary modes and those under 50 cm⁻¹ raised to that, which understates the entropy of what is loosely bound.", "°C": [200, 300, 400], "rev-vdW-DF2_zero_point_change_on_adsorbing_eV": 0.03, "free_energy_of_adsorption_at_10_Pa_eV": {"rev-vdW-DF2": [-0.75, -0.47, -0.19], "r²SCAN+rVV10": [-1.1, -0.83, -0.55], "optB88-vdW": [-0.7, -0.43, -0.15], "RPBE": [0.35, 0.63, 0.91]}, "log10_rate_constant_per_s": {"rev-vdW-DF2": [-3.9, -0.1, 2.5], "r²SCAN+rVV10": [-7.7, -3.3, -0.2], "optB88-vdW": [-3.5, 0.2, 2.8], "RPBE": [7.8, 9.5, 10.7], "range": [15.5, 12.8, 10.9], "range_without_RPBE": [4.2, 3.5, 3.0]}}, "in_rev-vdW-DF2": {"bonded": "C to 1 Ir (×2); O to 1 Ir", "bonds_to_the_slab_Å": {"C1–Ir(s)": [2.15], "C4–Ir(s)": [2.14], "O9–Ir(s)": [2.26]}, "own_bonds_Å": {"C1–C4": 1.43, "C4–C5": 1.5, "C4–O9": 1.45}, "bader_charge_e": 0.0, "bader_charges_e": {"C1": -0.1, "C4": 0.31, "C5": 0.03, "O9": -1.01}, "work_function_eV": {"clean": 5.53, "with_it": 4.77}, "d_band_centre_of_the_bonded_atoms_when_clean_eV": -1.9, "largest_move_of_a_slab_atom_Å": 0.09, "wavenumbers_cm-1": "66 86 121 212 238 274 373 423 431 528 615 730 743 898 915 961 1017 1141 1153 1350 1365 1409 1423 1462 2910 2973 3024 3028 3113 3488", "poses_and_their_eV_above_it_on_the_structures_mesh": [["C to 1 Ir (×2); O to 1 Ir", 0.0], ["C to 1 Ir (×2); O to 1 Ir", 0.04], ["C to 1 Ir (×2)", 0.13], ["C to 2 Ir; H to 1 Ir; C to 1 Ir", 0.16], ["C to 1 Ir (×2)", 0.17]], "structure_Å": "C1 0.00 0.00 2.17; H2 0.69 -0.70 2.65; H3 -1.06 -0.18 2.38; C4 0.46 1.33 1.94; C5 1.76 1.88 2.43; H6 1.66 2.20 3.48; H7 2.54 1.12 2.36; H8 2.09 2.75 1.83; O9 -0.60 2.32 1.95; H10 -0.20 3.19 1.74; Ir(s) 0.39 0.27 0.08; Ir(s) -1.76 2.03 0.03"}, "run_times": ["a search for a fragment's poses with the learned potential PET-MAD (82 atoms): 475 s on 16 vCPUs (AMD EPYC).", "relaxations with a learned potential, and not DFT (82 atoms): 19 s on one shared H100.", "rev-vdW-DF2 relaxation of a slab, 6 runs (72 to 82 atoms): 37 to 198 s each on 16 vCPUs (AMD EPYC, Intel Xeon).", "rev-vdW-DF2 single point on a slab, with a search for lower electronic states, 3 runs (72 to 82 atoms): 23 to 828 s each on 16 vCPUs (AMD EPYC, Intel Xeon).", "r²SCAN+rVV10 single point on a slab, with a search for lower electronic states, 2 runs (72 to 82 atoms): 120 to 171 s each on 16 vCPUs (AMD EPYC).", "optB88-vdW single point on a slab, with a search for lower electronic states, 2 runs (72 to 82 atoms): 48 to 137 s each on 16 vCPUs (AMD EPYC, Intel Xeon).", "RPBE single point on a slab, with a search for lower electronic states, 2 runs (72 to 82 atoms): 37 to 273 s each on 16 vCPUs (AMD EPYC, Intel Xeon).", "rev-vdW-DF2 force constants of an adsorbate by finite differences in the DFT code, 2 runs (82 atoms): 541 to 878 s each on 16 vCPUs (AMD EPYC, Intel Xeon)."]}